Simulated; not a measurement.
{"formula": "Ca16Si17N34", "space_group": "F-43m", "property": "relaxed structure and formation energy", "method": {"name": "r²SCAN", "program": "dft", "known_error": "On compounds other than oxides and halides in our tests, it missed measured formation enthalpies by 0.06 eV per atom and volumes by 1.6% on average. Its competing phases and elements may have used any of our builds. Put on one zero, their energies agreed within 0.13 meV per atom in nine of ten, but about one magnetic run in fifty ended in another state."}, "notes": ["A learned potential took the relaxation's first steps, and DFT finished it. No distortion of lower symmetry was looked for, except any that an order of spins or orbitals brings, so the crystal may be unstable against one.", "The hull is built from a list of measured and predicted phases of these elements, in the same method. Most of those were relaxed by a learned potential and then loosely by DFT, which in a few left the potential's cell as it was.", "The states at the Fermi level are averaged over about 0.1 eV.", "A label such as Ca1 counts that element's sites, in the structure's order.", "The formation energy is relative to fcc Ca, diamond Si and N₂ molecules.", "Our list of phases has no other structure of this formula, so none was compared."], "caution": "Some of these results are doubtful; see the notes after them.", "structure": {"cell": {"a": 14.994}, "sites": [["Ca", "16e", 0.4229, 0.4229, 0.4229], ["Ca", "24f", 0.2117, 0, 0], ["Ca", "24g", 0.503, 0.25, 0.25], ["Si", "4a", 0, 0, 0], ["Si", "16e", 0.1346, 0.1346, 0.1346], ["Si", "16e", 0.3196, 0.3196, 0.3196], ["Si", "16e", 0.6366, 0.6366, 0.6366], ["Si", "16e", 0.8224, 0.8224, 0.8224], ["N", "4c", 0.25, 0.25, 0.25], ["N", "4d", 0.75, 0.75, 0.75], ["N", "16e", 0.0682, 0.0682, 0.0682], ["N", "16e", 0.5728, 0.5728, 0.5728], ["N", "48h", 0.1161, 0.1161, 0.2493], ["N", "48h", 0.1157, 0.1157, 0.75]], "relaxed_in": "r²SCAN", "before_relaxation": {"source": "a calculated one from the Materials Project", "space_group": "F-43m", "cell": {"a": 15.101}, "sites": [["Ca", "16e", 0.4231, 0.4231, 0.4231], ["Ca", "24f", 0.211, 0, 0], ["Ca", "24g", 0.5032, 0.25, 0.25], ["Si", "4a", 0, 0, 0], ["Si", "16e", 0.1347, 0.1347, 0.1347], ["Si", "16e", 0.3195, 0.3195, 0.3195], ["Si", "16e", 0.6367, 0.6367, 0.6367], ["Si", "16e", 0.8223, 0.8223, 0.8223], ["N", "4c", 0.25, 0.25, 0.25], ["N", "4d", 0.75, 0.75, 0.75], ["N", "16e", 0.0681, 0.0681, 0.0681], ["N", "16e", 0.5729, 0.5729, 0.5729], ["N", "48h", 0.116, 0.116, 0.2494], ["N", "48h", 0.1155, 0.1155, 0.7502]]}}, "values": {"formation_energy_eV_per_atom": -1.384, "energy_above_hull_meV_per_atom": 48, "cohesive_energy_eV_per_atom": 5.5, "band_gap_eV": 0.0, "states_at_fermi_level_per_eV_per_atom": 0.22, "unenhanced_sommerfeld_coefficient_mJ_per_K2_per_mol_of_atoms": 0.51, "density_g_per_cm3": 3.14, "volume_Å3_per_atom": 12.58, "magnetic_order": "ferromagnetic", "kind_of_order_is_decided_in_this_method": true, "net_moment_μB_per_formula_unit": 1.35, "dimensions_of_bonding": 3, "is_polar": false, "nearest_neighbours_Å": {"Si–N": 1.66, "Ca–N": 2.25}, "neighbours": {"Ca1": "6 N (3 at 2.25 and 3 at 2.73 Å) and 1 Si at 2.68 Å", "Ca2": "6 N (2 at 2.52, 2 at 2.53 and 2 at 2.59 Å)", "Ca3": "8 N (4 at 2.63 and 4 at 2.69 Å) [CaN₈ cube]", "Si1, Si2 and Si5": "4 N at 1.70 to 1.88 Å [SiN₄ tetrahedron, uneven bonds, angles 105 to 113°]", "Si3 and Si4": "4 N at 1.66 to 1.81 Å [SiN₄ tetrahedron]", "N1": "4 Si at 1.81 Å", "N2": "4 Si at 1.88 Å", "N3": "2 Si at 1.73 and 1.77 Å (180° apart) and 3 Ca at 2.59 Å", "N4": "1 Si at 1.66 Å and 3 Ca at 2.25 Å", "N5": "2 Si at 1.72 and 1.76 Å (115° apart) and 4 Ca (1 at 2.53, 2 at 2.69 and 1 at 2.73 Å)", "N6": "2 Si at 1.70 and 1.76 Å (115° apart) and 3 Ca (1 at 2.52 and 2 at 2.63 Å)"}, "shortest_distances_of_other_pairs_Å": {"Si–Si": 2.92, "Ca–Ca": 3.27}, "lowest_mixture_of_other_formulas": [{"formula": "CaSiN2", "space_group": "P2_12_12_1", "share_of_atoms": 0.915, "formation_energy_eV_per_atom": -1.449, "structure_is_from": "our own calculations"}, {"formula": "Ca2Si5N8", "space_group": "Cc", "share_of_atoms": 0.075, "formation_energy_eV_per_atom": -1.41, "structure_is_from": "the Materials Project"}, {"formula": "N2", "space_group": "Pa-3", "share_of_atoms": 0.01, "formation_energy_eV_per_atom": -0.016, "structure_is_from": "the Materials Project"}], "energy_above_that_mixture_meV_per_atom": 48}, "notes_on_the_results": {"notes": ["Through its 6 N, Ca1 shares a face with 1 Si, edges with 6 Ca, and corners with 3 Ca (Ca–N–Ca 85°) and 6 Si. Through its 6 N, Ca2 shares edges with 4 Ca and 3 Si, and corners with 6 Ca (Ca–N–Ca 85 to 120°) and 6 Si. Through its 8 N, Ca3 shares edges with 6 Ca and 8 Si, and corners with 8 Ca. Through its 4 N, each Si shares a face with 0 to 1 Ca, edges with 3 to 6 Ca, and corners with 0 to 6 Ca and 3 to 6 Si (Si–N–Si 109 to 180°).", "The CaSiN₂ in the mixture lies 14 meV per atom below a measured form, which is in space group Pbca (COD 4311197).", "The relaxed crystal is itself among the listed phases, one from the Materials Project, and the Materials Project or the COD lists a sample in its space group.", "DFT often gives a metal weak moments that the real one lacks, so this one's may not be real.", "Its Fermi level lies about 0.4 eV below a gap of about 3.0 eV, with 2 holes between them for every 67 atoms. A functional without exact exchange, or a high symmetry, can spread out a carrier that the real crystal traps."]}, "run_times": {"relaxation_and_ground_state": ["The learned potential PET-MAD, first guess at the structure, which DFT may not use (67 atoms): 12 s on 4 vCPUs (Intel Xeon).", "r²SCAN single point, 9 runs: from 16 s (67 atoms, 16 k-points, spin-polarised) to 93 s (134 atoms, 32 k-points, spin-polarised, light settings) on 16 vCPUs (AMD EPYC), summing to 7.1 min.", "r²SCAN relaxation, 2 runs (67 atoms, 4×4×4 k-mesh): 25 s (4 steps) and 66 s (spin-polarised, 6 steps) on 16 vCPUs (AMD EPYC).", "r²SCAN single point with band energies, 2 runs (67 atoms, 5×5×5 k-mesh, spin-polarised): 1.7 min (bands at 19 k-points) and 1.9 min (bands at 32 k-points) on 16 vCPUs (AMD EPYC).", "Together these used 3.3 vCPU-hours."]}}